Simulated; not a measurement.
{"formula": "Lu2Ge2O7", "space_group": "P4_12_12", "property": "barrier to an ion's migration", "of": {"ion": "Lu", "charge": 3, "mechanism": "vacancy", "path": "the easiest"}, "method": {"name": "r²SCAN in a supercell, on paths from nudged elastic bands in the learned potential PET-MAD", "program": "The DFT code, with UPET 0.3.1 and ASE 3.30 for the paths", "known_error": ""}, "notes": ["The barrier is the least energy, above the lowest form of one isolated vacancy, at which the hops that were found join into an endless path. The energy to make the vacancy, its binding to other defects, and zero-point motion are left out.", "The potential's own figures and the size corrections come from structures that the learned potential PET-MAD relaxed and DFT didn't. The potential was trained on r²SCAN, and has no notion of charge.", "Each energy has its own size correction, for the strain between the defect and its periodic copies, which the potential finds in a cell of 176 atoms.", "The search follows a limited number of forms and hops, and can miss a lower path.", "Fixed settings of the search for hops, unless a run says otherwise: BFGS relaxes the defect's forms to 0.015 eV/Å or for 150 steps, whichever comes first. Each hop is first relaxed halfway along, in up to 5 of the roomiest ways past the atoms in between. Only hops that may bear on a barrier, and a few more, get a band, by one of those ways. Another way gets one only if its middle lies below that band's top, so a lower way can be missed. A band starts with 5 to 9 images between its ends, and has springs of 1 eV/Å² and the improved tangent. FIRE moves it to 0.3 eV/Å or for 25 steps, and then, with its top image climbing and looser limits for the others, to 0.04 eV/Å or for 80 steps. A band that passes a resting place is split there. A top image that hasn't settled is then moved on its own, by BFGS. A hop is given up if its ends relax to other places, if over 0.12 eV/Å is left on its top image, or if an atom jumps over 2.2 Å between images. In a larger cell BFGS relaxes each form and saddle to 0.01 eV/Å or for 110 steps, with a saddle kept from moving along its unstable mode, or along its band if none is found. It counts as lost there if its fastest atom's distance to one of its 4 nearest neighbours changes by over 0.3 Å. Any band still running 120 minutes into the search is stopped, and so is any relaxation at 180 minutes.", "Fixed settings of the denser bands in PET-MAD: up to 12 hops that still have no saddle, and may decide the easiest path or the barrier that was asked for, get such bands from two starts, and keep the lower. Those have 7 to 35 images between their ends, whatever number the run has set, and springs of 5 eV/Å². FIRE moves them whole for up to 250 steps, and only then do their top images climb, by BFGS. They are given up 220 minutes into the search, and in this potential the search's other two limits on time are 180 minutes longer than usual.", "Fixed settings of DFT's correction of a hop: it takes up to 10 quasi-Newton steps, which start from the potential's force constants and move no atom over 0.2 Å. They end once the next is predicted to change the energy by under 0.02 eV, or 0.06 after the last that is allowed, and that change is added. A saddle whose first forces reach 0.15 eV/Å (rms) is also tested by a step off it, if any step is left.", "The remaining notes are on the crystal's structure and ground state.", "A real form can lie above another if it is made at high pressure or temperature. DFT can also misrank two forms, as r²SCAN puts rutile above anatase, and hcp Co above bcc.", "The gap in r²SCAN is typically 20 to 30% too narrow, by our tests."], "caution": "Some of these results are doubtful; see the notes after them.", "values": {"barrier_eV": 2.6, "path_crosses_the_crystal": "in all three directions", "hops_calculated_in_DFT": [{"between": "two Lu sites", "length_Å": 3.56, "direction": "along ⟨101⟩", "saddle_above_the_lowest_form_eV": 2.6}, {"between": "two Lu sites", "length_Å": 3.76, "saddle_above_the_lowest_form_eV": 2.69}], "neighbours_of_the_moving_ion": {"at_the_limiting_saddle": "4 O at 1.98 to 2.24 Å", "nearest_other_atom_there": "O at 2.92 Å", "nearest_O_there_had_they_not_moved": "1.60 to 2.35 Å", "nearest_O_when_it_is_on_its_lattice_site": "7 at 2.18 to 2.51 Å"}, "size_correction_in_the_barrier_eV": 0.13, "by_the_learned_potential_alone": {"barrier_eV": 2.42, "energies_along_the_limiting_hop_without_size_correction_eV": [0.0, 0.35, 1.34, 2.09, 2.29, 1.99, 1.02, 0.34, 0.01], "limiting_hop_bows_by_Å": 1.0}}, "structure": {"cell": {"a": 6.726, "c": 12.235}, "sites": [["Lu", "8b", 0.1271, 0.3559, 0.1143], ["Ge", "8b", 0.101, 0.1496, 0.6322], ["O", "4a", 0.8045, 0.8045, 0], ["O", "8b", 0.0362, 0.0783, 0.871], ["O", "8b", 0.0646, 0.6624, 0.1793], ["O", "8b", 0.1429, 0.3216, 0.2938]], "relaxed_in": "r²SCAN", "starting_structure": "a calculated one from the Materials Project"}, "ground_state": {"method": "r²SCAN", "program": "dft", "energy_above_hull_meV_per_atom": 18, "magnetic_order": "none"}, "notes_on_the_results": {"notes": ["The supercell has 88 atoms and repeats every 9.5 Å, with the crystal's lattice held. The vacancy is made by removing Lu³⁺, against a uniform background charge, so no polaron goes with it. A real vacancy may take a lower charge than that.", "The path that was followed crosses the crystal along c. With other hops, which only the potential followed here and puts no higher than the limiting one, a path crosses the crystal in all three directions.", "On the potential's vacancy and saddle, r²SCAN found forces of 0.14 eV/Å (rms). Relaxing them in r²SCAN moved atoms by up to 0.08 Å. That took 1 step for the vacancy and 1 step for the saddle.", "Of 3 candidate hops, the potential has a finished band for each. With no correction for the cell's size, it has the limiting hop's top at 2.29 eV. The lowest hop that this calculation left to the potential is one of 3.54 Å along ⟨111⟩, with its top at 1.39 eV.", "Joining hops into one network in all three directions takes 2.60 eV, by a calculation that rests partly on structures which only the potential relaxed.", "In the supercell the potential has 2.29 eV for the saddle that limits its own easiest path, and on the same structures, with no atom moved, a second potential, PET-OMat, has 2.33 eV.", "The remaining notes are on the crystal's structure and ground state.", "The crystal lies 18 meV per atom above another structure of this formula, one built by analogy with a form of Ho₂Ge₂O₇, in space group Fd-3m."]}, "run_times": {"this_property": ["The learned potential PET-MAD, relaxations and nudged elastic bands for a vacancy's hops, then single points of the smaller cell in PET-OMat (87 atoms, at least 3 paths, minima and saddles relaxed again with 175 atoms): 5.1 min on 16 vCPUs (AMD EPYC).", "The learned potential PET-MAD, finite-difference Hessian to precondition DFT's steps, 3 runs (87 atoms): 60 s to 2.6 min each on 4 vCPUs, summing to 6.2 min.", "r²SCAN single point, 7 runs (87 atoms, 1 k-point, charged cell): 27 to 37 s each on 4 vCPUs (AMD EPYC), summing to 3.6 min.", "Together these used 2.0 vCPU-hours."]}}